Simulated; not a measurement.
{"reaction": "[Ba(C₂H₃O₂)(H₂O)₈]⁺ ⇌ [Ba(C₂H₃O₂)(OH)(H₂O)₅] + 2 H₂O + H⁺", "what": "Loss of a proton from Ba(II) with 1 × acetate, at a net charge of +1", "ligand": {"name": "acetate", "as_a_neutral_molecule": "C₂H₄O₂", "SMILES_without_its_movable_protons,_and_with_its_donors_numbered": "[O-:1]C(C)=[O:2]"}, "about": "An equilibrium in water at 25 °C and infinite dilution, of the sort that decides what wet etches, cleans and polishes dissolve and keep in solution. A complex here has one central atom, and is given in its lowest form found, with whatever number of bound waters that has. Ions and ligands are crossed to fill series, so many of these species would really precipitate, polymerise or react further, or form too slowly to be seen, and none of that is considered.", "series": ["Loss of a proton from M(II) with 1 × acetate, at a net charge of +1", "Loss of a proton from Ba(II) with 1 × L, at a net charge of +1", "Loss of a proton from Ba(II) with n × acetate, at a net charge of +2 − n", "Loss of a proton from Ba(II) with 1 × acetate, at a net charge of q"], "method": {"solvent": "There are two models of the water, both inside a continuum. The fuller one gives each solute 12 explicit outer waters, beyond any that are bound to its centre. The other has no outer waters. The continuum has no hydrogen bonds, and hydrates small or highly charged ions too weakly, so without outer waters a reaction that neutralises charge is often too favourable by many powers of ten.", "structures": "The learned potential OrbMol-v2, with a cheap continuum and corrections from DFT, searched the number of bound waters, the donors, the protons' places, the shape and the conformation. The lowest forms were then relaxed in B3LYP-D4 by PySCF, in C-PCM water with SMD's radii, with def2-SVP on H to F, def2-TZVP on heavier atoms (less the main groups' f functions), and diffuse functions on N, chalcogens and halogens. They were ranked by their free energy in ωB97M-V, the main method, less 8 kJ/mol for each bound water, which is our estimate of its gain from outer waters. The lowest was given outer waters, as were any close second and any likely form with one or two more bound waters, which may last only among outer ones. The lowest of those was then taken, by that method and the potential's vibrations, or by DFT's own where those were in doubt. It's used in every method. The model with no outer waters uses the form from which that cluster was begun, which needn't be its own lowest. Except under its clusters, a species is described below as it is with no outer waters.", "outer_waters": "The learned potential searched about 250 arrangements of the outer waters on that form, and B3LYP-D4 relaxed the whole of the likeliest cluster in which the solute keeps its protons and ligands. Its vibrations are from one-sided differences of DFT's forces, less the potential's estimate of their anharmonic error. A solute X has the chemical potential of X(H₂O)₁₂, less that of (H₂O)₁₂ at a twelfth of the liquid's concentration. One minimum so stands for the liquid's many arrangements. Bound waters may come off as it relaxes, which leaves more than 12 outer ones, and those further ones are subtracted at water's own chemical potential. The solute's conformation isn't searched again among the waters, so it may keep an inner hydrogen bond that they would really open. A free ligand, or an ion with only water's ligands, usually has the mean of two or three independent searches. Any CCSD(T) value with outer waters is ωB97M-V's, plus what CCSD(T) changes in the reaction without them, in which each proton is for this counted as H₃O⁺ less H₂O. There is none if a species has another form among the waters.", "free_energies": "All methods share the terms for nuclear motion: a rigid rotor with B3LYP-D4's unscaled harmonic vibrations, from differences of its forces, with Grimme's free-rotor entropy for modes under about 100 cm⁻¹. Small imaginary wavenumbers, which waters' nearly free turns often give, count as real. The terms include the spin's multiplicity and the symmetry number, which for a complex and its clusters is that of its donors on the nearest ideal polyhedron, halved if it's chiral and its ligand isn't. A linear complex has the whole molecule's, if that is larger. Other forms, conformers and orbital degeneracy aren't counted. Solutes are at 1 mol/L, and water is the pure liquid.", "energies": "Final energies are single points by PySCF, in the def2-TZVPD basis with density fitting, in SMD's continuum of water at 25 °C, with SMD18's radii for Br and I and at least 2 Å for each metal. Elements past Kr have def2's scalar-relativistic core potentials, and there is no other relativity, no spin–orbit coupling and no counterpoise correction. The second continuum is C-PCM, with 1.2 times the van der Waals radii (1.32 Å for H, and at least 2.4 Å for metals) and no surface tensions. The values in a vacuum are on the same structures. There most ions with two or more negative charges don't bind their last electrons, which only the basis holds in. Ba's radius in SMD is set to 2.68 Å, from Mantina and colleagues (doi:10.1021/jp8111556), in place of PySCF's default of 2.49 Å.", "water": "With outer waters, a water molecule's chemical potential is the step from (H₂O)₁₂ to (H₂O)₁₃, by the means of about 16 searches of each. Without them, it's that of one molecule in the continuum, at 55.34 mol/L.", "protons": "With outer waters, the proton's chemical potential is calculated, as the step from (H₂O)₁₂ to H⁺(H₂O)₁₂. Without them it isn't calculated: its hydration free energy is −1112.5 kJ/mol, which Tissandier and colleagues derived from measurements (as given by Kelly, Cramer and Truhlar, J. Phys. Chem. B 111, 408).", "properties": "Charges, spins and Wiberg's bond orders are of ωB97M-V's orbitals in SMD, in intrinsic atomic orbitals that are built on the free atoms' Hartree–Fock orbitals. The frontier levels are that calculation's too, where the lowest empty one is often a diffuse state, and the dipole is about the centre of mass.", "tests": "Of 464 species that were searched again with twice the starts, 13 came out over 14 kJ/mol lower with outer waters, which is 2.5 powers of ten in a constant, and 13 as much higher. The largest fall was 25 kJ/mol. Of 925 searches of outer waters on ions that had several, 1 ended over 25 kJ/mol above their middle one, or the lower of two. Such a stray is left out, but wouldn't be noticed in a complex with a ligand, which nearly always has only one. In 189 reactions with no outer waters, ωB97M-V/def2-QZVPPD was 2.9 kJ/mol from the main method on average (4.2% of their free energies' mean size). In 189 reactions with no outer waters, ωB97M-V by Psi4 was 0.9 kJ/mol from the main method on average (1.3% of their free energies' mean size).", "runs": "The runs below include those on rival forms, whose warnings needn't apply to the forms that are used."}, "results": [{"model": "with 12 outer waters", "equation": "[Ba(C₂H₃O₂)(H₂O)₈]⁺ ⇌ [Ba(C₂H₃O₂)(OH)(H₂O)₅] + 2 H₂O + H⁺", "known_error": "Against 183 pKa values of complexes and oxoacids that were measured, or follow from measured constants, ωB97M-V's values with 12 outer waters were 1.6 powers of ten off on average (26% of their mean size), with a mean error of −0.3. The other methods' average misses were: PBE0-D3(BJ) 2.2, r²SCAN-D4 2.6, CCSD(T) 2.1 (on 81). Between like-charged cases that differ only in the ion or the ligand, the 1548 changes were off by 55% of their measured mean size, and 90% of the 1221 of a power of ten or more had the right sign. Within one oxidation state, the 563 changes were off by 80% of their measured mean size, and 85% of the 362 of a power of ten or more had the right sign. The check of ωB97M-V, whose marks were 2 powers of ten, 50% and 85%, was missed. For the 50 with this case's charges, the mean error was −0.1, with a standard deviation of 2.5. For the 4 with this ion, the mean error was −0.5. Too few have this ligand to give an error for those.", "scatter": "Independent searches of one solute's outer waters scatter by about 6 kJ/mol, which here is a standard deviation of about 1.4 in the value.", "pKa": {"ωB97M-V": 14.7, "PBE0-D3(BJ)": 12.3, "r²SCAN-D4": 12.1}, "agreement": "The 3 methods agree in sign, and span 2.6, or 18% of ωB97M-V's value. They share the structures and the model of the water, whose errors aren't in that spread."}, {"model": "with no outer waters", "equation": "[Ba(C₂H₃O₂)(H₂O)₈]⁺ ⇌ [Ba(C₂H₃O₂)(OH)(H₂O)₄] + 3 H₂O + H⁺", "known_error": "Against 184 pKa values of complexes and oxoacids that were measured, or follow from measured constants, ωB97M-V's values with no outer waters were 3.7 powers of ten off on average (61% of their mean size), with a mean error of −1.6. The other methods' average misses were: PBE0-D3(BJ) 3.7, r²SCAN-D4 3.6, LC-ωPBE-D3(BJ) 3.8, CCSD(T) 4.3 (on 98). Between like-charged cases that differ only in the ion or the ligand, the 1583 changes were off by 91% of their measured mean size, and 87% of the 1256 of a power of ten or more had the right sign. Within one oxidation state, the 564 changes were off by 118% of their measured mean size, and 85% of the 363 of a power of ten or more had the right sign. The check of ωB97M-V, whose marks were 2 powers of ten, 50% and 85%, was missed. For the 50 with this case's charges, the mean error was −2.6, with a standard deviation of 3.1. For the 4 with this ion, the mean error was −2.1. Too few have this ligand to give an error for those.", "pKa": {"ωB97M-V": 16.4, "PBE0-D3(BJ)": 17.3, "r²SCAN-D4": 17.3, "LC-ωPBE-D3(BJ)": 17.2}, "agreement": "The 4 methods agree in sign, and span 0.9, or 5% of ωB97M-V's value. They share the structures and the model of the water, whose errors aren't in that spread.", "in_another_continuum": {"ωB97M-V in C-PCM": 17.8}}], "free_energy's_parts_kJ_per_mol": {"ωB97M-V energy in a vacuum": 1245.6, "ωB97M-V SMD solvation": 85.0, "the protons' cited hydration": -1112.5, "B3LYP-D4 nuclear motion, with spin and symmetry": -124.3, "total with no outer waters": 93.7, "ωB97M-V change to the model with outer waters": -9.9, "total with 12 outer waters": 83.9}, "species": [{"species": "[Ba(C₂H₃O₂)(H₂O)₈]⁺", "spin": "singlet", "coordination_number": 9, "shape": "tricapped trigonal prismatic", "bonds_to_the_centre": [{"donor": "carboxyl O of C₂H₃O₂", "B3LYP-D4_lengths_Å": [2.78], "ωB97M-V_bond_orders": [0.06]}, {"donor": "H₂O", "B3LYP-D4_lengths_Å": [2.838, 2.84, 2.841, 2.848, 2.879, 2.886, 2.891, 2.911], "ωB97M-V_bond_orders": [0.04, 0.04, 0.04, 0.04, 0.04, 0.04, 0.04, 0.03]}], "ωB97M-V_charges_e": {"Ba": 1.82, "C₂H₃O₂": -0.83, "H₂O, on average": 0.0}, "most_positive_proton": {"on": "O", "ωB97M-V_charge_e": 0.422, "B3LYP-D4_bond_length_Å": 0.97}, "ωB97M-V_levels_eV": {"highest filled": -10.027, "lowest empty": 0.276}, "ωB97M-V_dipole_D": 15.38, "ωB97M-V_SMD_solvation_energy_kJ_per_mol": -345.3, "B3LYP-D4_zero_point_energy_kJ_per_mol": 619.3, "symmetry_number": 1, "searched": {"relaxations by the learned potential": 176, "constitutions ranked by DFT": 24, "forms that DFT began to relax": 9}, "other_forms": [{"form": "[Ba(C₂H₃O₂)(H₂O)₆]⁺", "spin": "singlet", "shape": "dodecahedral", "donors": {"carboxyl O of C₂H₃O₂": 2, "H₂O": 6}, "free_energy_above_it_with_no_outer_waters_kJ_per_mol": {"ωB97M-V": -14.3, "PBE0-D3(BJ)": -13.8, "r²SCAN-D4": -7.8, "LC-ωPBE-D3(BJ)": -20.8}}, {"form": "[Ba(C₂H₃O₂)(H₂O)₇]⁺", "spin": "singlet", "shape": "tricapped trigonal prismatic", "donors": {"carboxyl O of C₂H₃O₂": 2, "H₂O": 7}, "free_energy_above_it_with_no_outer_waters_kJ_per_mol": {"ωB97M-V": -6.6, "PBE0-D3(BJ)": -4.3, "r²SCAN-D4": -2.6, "LC-ωPBE-D3(BJ)": -9.3}}], "B3LYP-D4_harmonic_wavenumbers_cm⁻¹": "18 20 23 33 35 42 45 51 56 58 60 63 73 77 82 83 88 93 95 98 112 127 136 146 148 150 153 158 168 169 171 178 183 191 193 198 199 211 213 260 267 273 296 308 314 314 316 448 463 477 507 626 652 660 814 941 1016 1047 1339 1403 1426 1442 1548 1556 1573 1574 1575 1576 1579 1598 1610 3040 3120 3154 3374 3419 3684 3766 3768 3770 3771 3771 3820 3821 3827 3846 3847 3849 3849 3851", "B3LYP-D4_atoms_Å": "Ba 0.000 0.000 0.000; O -3.649 -0.458 -1.238; C -3.671 0.445 -0.336; C -5.019 1.039 0.025; O -2.633 0.859 0.249; H -5.719 0.232 0.295; H -5.436 1.547 -0.860; H -4.941 1.755 0.853; O 1.740 -2.287 0.465; O -1.310 0.107 -2.575; O -0.600 -1.143 2.531; O 0.703 2.514 -1.115; O 1.775 -0.581 -2.140; O 2.593 0.309 1.228; O -0.154 2.083 1.936; O -1.750 -2.258 -0.354; H 2.103 -2.778 -0.288; H 1.558 -2.961 1.139; H -2.212 -0.138 -2.253; H -1.095 -0.552 -3.251; H -0.130 -0.901 3.344; H -0.783 -2.090 2.623; H 0.407 3.319 -0.662; H 0.560 2.695 -2.057; H 1.632 -0.229 -3.032; H 2.738 -0.626 -2.042; H 3.333 0.809 0.852; H 2.818 -0.630 1.090; H -0.980 2.219 2.425; H 0.546 2.223 2.592; H -1.537 -2.934 -1.016; H -2.514 -1.759 -0.733", "forms_compared_with_outer_waters": {"about": "Each is from its own search, and as DFT left it. Their free energies are by ωB97M-V and the learned potential's vibrations, and are unsure by about 10 kJ/mol. ", "forms": [{"form": "[Ba(C₂H₃O₂)(H₂O)₈]⁺", "spin": "singlet", "shape": "capped square antiprismatic", "donors": {"carboxyl O of C₂H₃O₂": 1, "H₂O": 8}, "free_energy_kJ_per_mol": 0}, {"form": "[Ba(C₂H₃O₂)(H₂O)₆]⁺", "spin": "singlet", "shape": "dodecahedral", "donors": {"carboxyl O of C₂H₃O₂": 2, "H₂O": 6}, "free_energy_kJ_per_mol": 19}]}, "its_clusters_with_outer_waters": [{"hydrogen_bonds_given_to_the_outer_waters": 14, "hydrogen_bonds_taken_from_them": 8, "ωB97M-V_charge_on_them_e": 0.23, "B3LYP-D4_bonds_to_the_centre_Å": {"carboxyl O of C₂H₃O₂": [2.796], "H₂O": [2.818, 2.882, 2.898, 2.907, 2.932, 2.936, 2.948, 2.972]}, "ωB97M-V_chemical_potential_less_that_with_no_outer_waters_kJ_per_mol": -0.1}], "the_first_cluster's_B3LYP-D4_atoms_Å": "Ba 0.000 0.000 0.000; O -3.461 -0.490 -1.874; C -3.639 0.327 -0.918; C -5.010 0.943 -0.722; O -2.711 0.670 -0.126; H -5.259 0.990 0.348; H -5.785 0.391 -1.269; H -4.981 1.979 -1.100; O 1.257 -2.674 0.319; O -0.901 -0.064 -2.806; O -0.125 -0.899 2.736; O -0.219 2.587 -1.097; O 2.165 -0.467 -1.884; O 2.624 0.660 1.129; O -0.193 2.143 1.998; O -1.756 -2.245 -0.526; H 0.930 -3.213 -0.436; H 0.882 -3.107 1.118; H -1.852 -0.260 -2.632; H -0.510 -0.850 -3.241; H 0.552 -0.405 3.251; H 0.062 -1.857 2.848; H 0.249 3.310 -0.629; H -0.043 2.701 -2.052; H 2.496 0.375 -2.275; H 2.910 -0.848 -1.374; H 2.974 1.442 0.638; H 3.197 -0.094 0.872; H -1.154 2.140 2.231; H 0.291 1.863 2.798; H -1.283 -2.919 -1.061; H -2.408 -1.808 -1.118; O 0.027 -3.890 -1.848; H 0.351 -3.356 -2.616; H 0.035 -4.818 -2.127; O -0.055 -3.641 2.557; H 0.096 -4.344 3.205; H -1.035 -3.608 2.386; O -2.647 -3.160 1.906; H -2.809 -2.351 2.437; H -2.407 -2.827 1.008; O -2.732 -0.728 3.423; H -2.862 -0.872 4.372; H -1.749 -0.740 3.284; O 0.218 2.177 -3.805; H -0.185 2.549 -4.603; H -0.279 1.346 -3.586; O 3.353 2.856 -0.350; H 4.255 3.207 -0.322; H 3.180 2.626 -1.295; O 1.728 0.891 3.663; H 2.368 0.951 4.387; H 2.246 0.839 2.820; O 2.783 2.003 -2.910; H 3.446 2.096 -3.610; H 1.904 2.151 -3.340; O 0.862 -2.051 -3.633; H 1.475 -1.503 -3.074; H 1.302 -2.176 -4.487; O 3.738 -1.667 0.094; H 4.502 -2.255 0.182; H 2.928 -2.217 0.250; O -2.914 1.851 2.296; H -2.953 1.027 2.830; H -2.960 1.507 1.367; O 1.152 4.218 0.724; H 1.988 3.794 0.430; H 0.708 3.546 1.291"}, {"species": "[Ba(C₂H₃O₂)(OH)(H₂O)₄]", "spin": "singlet", "coordination_number": 7, "shape": "irregular, and nearest to capped trigonal prismatic", "bonds_to_the_centre": [{"donor": "carboxyl O of C₂H₃O₂", "B3LYP-D4_lengths_Å": [2.775, 2.779], "ωB97M-V_bond_orders": [0.05, 0.05]}, {"donor": "OH", "B3LYP-D4_lengths_Å": [2.757], "ωB97M-V_bond_orders": [0.04]}, {"donor": "H₂O", "B3LYP-D4_lengths_Å": [2.773, 2.774, 2.874, 2.877], "ωB97M-V_bond_orders": [0.04, 0.04, 0.03, 0.03]}], "ωB97M-V_charges_e": {"Ba": 1.85, "C₂H₃O₂": -0.94, "H₂O, on average": -0.05, "OH": -0.72}, "most_positive_proton": {"on": "O", "ωB97M-V_charge_e": 0.426, "B3LYP-D4_bond_length_Å": 0.97}, "ωB97M-V_levels_eV": {"highest filled": -10.031, "lowest empty": 0.338}, "ωB97M-V_dipole_D": 13.77, "ωB97M-V_SMD_solvation_energy_kJ_per_mol": -167.9, "B3LYP-D4_zero_point_energy_kJ_per_mol": 403.2, "symmetry_number": 1, "searched": {"relaxations by the learned potential": 176, "constitutions ranked by DFT": 17, "forms that DFT began to relax": 9}, "B3LYP-D4_harmonic_wavenumbers_cm⁻¹": "6i 13 19 24 25 36 38 47 47 62 92 115 123 129 141 145 147 167 174 204 213 257 262 273 289 304 307 334 408 468 535 556 601 666 937 1010 1014 1014 1048 1343 1402 1422 1463 1527 1570 1578 1579 1581 2806 2903 3038 3122 3156 3766 3766 3814 3819 3821 3845 3845", "B3LYP-D4_atoms_Å": "Ba 0.000 0.000 0.000; O -1.997 -1.825 0.638; C -2.962 -1.051 0.352; C -4.384 -1.556 0.490; O -2.771 0.131 -0.074; H -4.732 -1.886 -0.504; H -4.443 -2.410 1.178; H -5.052 -0.749 0.824; O 0.413 0.716 -2.647; O 1.639 -0.811 2.216; O 0.226 2.866 0.112; O 0.476 1.484 2.274; O 1.629 -1.963 -1.088; H 0.467 0.110 -3.402; H 1.027 3.353 -0.133; H 1.982 -2.720 -0.594; H 2.607 -0.761 2.216; H -0.171 1.638 2.978; H 1.647 -2.239 -2.018; H 0.158 1.571 -3.028; H 0.368 2.546 1.065; H 1.305 0.118 2.455", "its_clusters_with_outer_waters": [{"its_form_in_this_cluster": {"form": "[Ba(C₂H₃O₂)(OH)(H₂O)₅]", "spin": "singlet", "shape": "dodecahedral", "donors": {"carboxyl O of C₂H₃O₂": 2, "H₂O": 5, "OH": 1}}, "hydrogen_bonds_given_to_the_outer_waters": 9, "hydrogen_bonds_taken_from_them": 6, "ωB97M-V_charge_on_them_e": -0.04, "B3LYP-D4_bonds_to_the_centre_Å": {"carboxyl O of C₂H₃O₂": [2.838, 2.848], "OH": [2.685], "H₂O": [2.79, 2.856, 2.868, 2.899, 2.949]}, "ωB97M-V_chemical_potential_less_that_with_no_outer_waters_kJ_per_mol": -44.1}], "the_first_cluster's_B3LYP-D4_atoms_Å": "Ba 0.000 0.000 0.000; O 2.415 -0.613 1.381; C 1.886 -0.654 2.535; C 2.780 -0.595 3.752; O 0.626 -0.712 2.675; H 3.154 0.437 3.855; H 2.236 -0.869 4.665; H 3.653 -1.249 3.617; O -2.378 -1.582 0.264; O 0.248 2.773 0.633; O 2.007 0.990 -1.665; O 0.170 -1.847 -1.942; O -1.849 1.184 -1.893; O -0.809 -0.404 -3.871; O -2.015 1.490 1.553; H -3.115 -0.962 0.086; H -2.383 -2.219 -0.488; H -0.660 2.809 0.988; H 0.369 3.538 0.019; H 2.641 1.605 -1.237; H 1.667 1.427 -2.476; H 0.982 -2.303 -2.203; H -1.643 2.111 -2.151; H -1.611 0.645 -2.689; H -0.369 -0.998 -3.166; H -1.526 -0.960 -4.244; H -1.990 1.128 2.469; H -2.882 1.261 1.165; O 0.717 1.897 -4.014; H 0.196 1.069 -4.118; H 0.079 2.562 -3.668; O -2.845 -2.292 -4.430; H -2.624 -2.674 -3.543; H -3.738 -1.929 -4.331; O -3.982 0.654 -0.296; H -3.349 0.912 -1.012; H -4.872 0.826 -0.635; O -1.386 0.476 4.048; H -1.945 -0.217 4.431; H -0.602 -0.001 3.678; O 3.900 2.425 -0.148; H 4.392 1.599 0.074; H 3.431 2.659 0.689; O -1.028 3.665 -2.788; H -0.413 4.183 -2.208; H -1.564 4.311 -3.271; O 4.939 0.026 0.749; H 5.223 -0.612 0.077; H 4.034 -0.280 1.032; O 3.274 4.339 -2.055; H 3.249 3.895 -2.936; H 3.611 3.657 -1.433; O 2.476 2.909 2.171; H 1.595 2.895 1.721; H 2.556 3.798 2.545; O 0.795 4.778 -1.141; H 0.741 5.700 -0.846; H 1.721 4.650 -1.498; O -1.999 -3.168 -1.977; H -1.858 -4.117 -1.848; H -1.058 -2.726 -1.980; O 3.156 3.022 -4.498; H 3.095 3.613 -5.263; H 2.275 2.581 -4.439"}], "run_times": ["a search by a learned potential (OrbMol-v2, with a cheap continuum), with single points and forces by B3LYP-D4 in C-PCM water in PySCF, 2 runs (31 to 35 atoms): 900 to 1,038 s each on 8 vCPUs (AMD EPYC, Intel Xeon).", "relaxation of the likeliest forms by B3LYP-D4 in C-PCM water, in PySCF, 2 runs (31 to 32 atoms): 1,584 to 2,074 s each on 16 vCPUs (AMD EPYC, Intel Xeon).", "a search by a learned potential (OrbMol-v2, with a cheap continuum), with single points by B3LYP-D4 in C-PCM water in PySCF (3 atoms): 18 s on 8 vCPUs (AMD EPYC).", "relaxation of the likeliest forms by B3LYP-D4 in C-PCM water, in PySCF (3 atoms): 17 s on 4 vCPUs (AMD EPYC).", "vibrations by B3LYP-D4 in C-PCM water, in PySCF (3 atoms): 5 s on 4 vCPUs (AMD EPYC).", "def2-TZVPD single points in PySCF, in four functionals in SMD water, and in ωB97M-V also in C-PCM and a vacuum, 5 runs (3 to 29 atoms): 11 to 1,645 s each on 4 vCPUs (AMD EPYC, Intel Xeon).", "def2-TZVPD single points in PySCF, in four functionals in SMD water, and in ωB97M-V also in C-PCM and a vacuum (32 atoms): 1,104 s on 8 vCPUs (Intel Xeon).", "vibrations by B3LYP-D4 in C-PCM water, in PySCF, 4 runs (22 to 32 atoms): 379 to 1,807 s each on 16 vCPUs (AMD EPYC).", "a search of outer waters by a learned potential (OrbMol-v2, with a cheap continuum), 4 runs (58 to 68 atoms): 1,348 to 1,638 s each on 32 vCPUs (AMD EPYC).", "relaxation with outer waters by B3LYP-D4 in C-PCM water, in PySCF, 2 runs (64 to 68 atoms): 1,318 to 1,538 s each on 32 vCPUs (AMD EPYC, Intel Xeon).", "def2-TZVPD single points in PySCF, in three functionals in SMD water, 4 runs (58 to 68 atoms): 763 to 1,571 s each on 32 vCPUs (AMD EPYC, Intel Xeon).", "relaxation with outer waters by B3LYP-D4 in C-PCM water, in PySCF, 2 runs (58 to 62 atoms): 1,498 to 1,622 s each on 16 vCPUs (Intel Xeon).", "vibrations with outer waters by B3LYP-D4 in C-PCM water, in PySCF, 7 runs (64 to 68 atoms): 2,654 to 7,982 s each on 32 vCPUs (AMD EPYC, Intel Xeon).", "a search for forms with more bound waters by a learned potential (OrbMol-v2, with a cheap continuum), with single points by B3LYP-D4 in C-PCM water in PySCF (28 atoms): 117 s on 8 vCPUs (AMD EPYC)."]}